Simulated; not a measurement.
{"formula": "GaP", "space_group": "F-43m", "property": "the elastic constants, and the bulk, shear and Young's moduli, in a hybrid", "method": {"name": "small strains in a hybrid, starting from the crystal as relaxed in PBE0", "program": "dft", "run_in": "PBE0", "as_run": ["The DFT code strained the relaxed crystal in PBE0. Its stresses are corrected for a coarse k-mesh by runs of r²SCAN."], "in_general": "The crystal is strained slightly along each independent direction, in the hybrid that relaxed it and its own magnetic order. Each cell's atoms are relaxed on a coarse k-mesh, and r²SCAN's change of stress on a fine one corrects for that, except in a magnetic or correlated insulator, or where a strain nearly closes r²SCAN's gap. The moduli are Hill's means at 0 K. The DFT code relaxes the crystal and each strained cell's atoms, and gives the stresses. Our own scripts combine them and fit the constants."}, "notes": ["The DFT code strained the relaxed crystal in PBE0. Its stresses are corrected for a coarse k-mesh by runs of r²SCAN."], "values": {"bulk_modulus_in_GPa": 89, "shear_modulus_in_GPa": 58, "Young's_modulus_in_GPa": 143}, "structure": {"cell": {"a": 5.462}, "sites": [["Ga", "4a", 0, 0, 0], ["P", "4c", 0.25, 0.25, 0.25]], "relaxed_in": "PBE0", "starting_structure": "a measured one from the Crystallography Open Database"}, "notes_on_the_results": {"notes": ["Elastic constants in GPa (atoms relaxed under strains of about 1%): C₁₁ = 143, C₁₂ = 61.3, C₄₄ = 73.4.", "A polycrystal, by Hill's mean: bulk modulus 88.6 GPa, shear modulus 58.1 GPa, Young's modulus 143 GPa, Poisson's ratio 0.23.", "Held at the hybrid's lattice and not its own, and with its atoms relaxed, r²SCAN gives a bulk modulus of 85.5 GPa and a shear modulus of 57.6 GPa."]}, "run_times": {"this_calculation": ["r²SCAN relaxation in a fixed cell for the elastic constants, 3 runs (2 atoms, 432 k-points): from 3 s (1 step) to 14 s (3 steps) on 4 vCPUs (AMD EPYC), summing to 31 s.", "PBE0 relaxation in a fixed cell for the elastic constants, 2 runs (2 atoms, 5×5×5 k-mesh, 1 step): 4 to 10 s each on 16 vCPUs (AMD EPYC).", "r²SCAN single point for the elastic constants, 4 runs (2 atoms): from 2 s (5×5×5 k-mesh) to 3 s (432 k-points) on 4 vCPUs (AMD EPYC), summing to 10 s.", "Together these used 6.5 vCPU-minutes."]}}